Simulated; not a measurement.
{"formula": "Cd3ZnO4", "space_group": "Pmn2_1", "property": "band gap", "method": {"name": "HSE06, without phonons or spin–orbit coupling, but for the values that name the coupling", "program": "dft", "known_error": "In our tests on 31 oxides and halides of Zn, Cd, Ga, In, Ge, Sn or Sb, HSE06's gap was nearly always narrower than the measured one, by 0.55 eV on average."}, "notes": ["The change that spin–orbit coupling makes to the gap is from HSE06 made self-consistent with it."], "values": {"band_gap_eV": 1.3, "gap_type": "direct", "valence_top_at": "Γ", "conduction_bottom_at": "Γ", "least_direct_gap_eV": 1.3, "band_gap_with_spin_orbit_eV": 1.29, "least_direct_gap_with_spin_orbit_eV": 1.29}, "measured": ["Measured on ZnCd3O4 (alloy, Fm-3m): optical gap 2.8 eV."], "structure": {"cell": {"a": 7.053, "b": 6.117, "c": 5.569}, "sites": [["Cd", "2a", 0, 0.1582, 0], ["Cd", "4b", 0.2476, 0.3307, 0.498], ["Zn", "2a", 0, 0.8292, 0.4964], ["O", "2a", 0, 0.136, 0.6027], ["O", "2a", 0, 0.8259, 0.1432], ["O", "4b", 0.233, 0.6772, 0.6003]], "relaxed_in": "r²SCAN", "starting_structure": "a calculated one from the Alexandria database"}, "ground_state": {"method": "r²SCAN", "program": "dft", "energy_above_hull_meV_per_atom": 62, "band_gap_eV": 0.27, "magnetic_order": "none"}, "run_times": {"this_property": ["HSE06 single point, 2 runs (16 atoms): 46 s (36 k-points) and 58 s (64 k-points) on 16 vCPUs (AMD EPYC).", "r²SCAN+SOC single point with band energies (16 atoms, 48 k-points, with a search for the band edges): 6.2 min on 16 vCPUs (AMD EPYC).", "HSE06+SOC single point (16 atoms, 36 k-points): 9.3 min on 16 vCPUs (AMD EPYC).", "Together these used 4.6 vCPU-hours."]}}